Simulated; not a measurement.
{"formula": "Ba5Al2Ge7", "space_group": "C2/m", "property": "Bader charges", "method": {"name": "r²SCAN, with Bader's analysis of the density", "program": "our DFT code", "known_error": "In our tests on over 100 crystals, our DFT code's and VASP's mean charges of an element differed by 0.01 e in the median, and by about 0.3 e at most, in perchlorates, where our DFT code's match a calculation with all the electrons."}, "notes": ["Sites are numbered by element in the order of the structure's list, and are given only where an element's atoms differ by 0.05 e or more.", "A Bader charge is not an oxidation state: in a salt it's usually smaller, and in an alloy it also counts how the atoms share the space.", "Our own script averages the atoms' charges, and gives any maximum of the density on a bond between two like atoms of a non-metal or metalloid to those atoms.", "Electrons between the atoms, as in an electride, count as an atom's unless the density has a maximum there."], "values": {"mean_charges_e": {"Ba": 1.22, "Al": 1.2, "Ge": -1.21}, "charges_of_unlike_sites_e": {"Ge1": -1.5, "Ge2": -0.86, "Ge3": -1.26, "Ge4": -0.68, "Ge5": -1.77, "Ge6": -1.2}, "mean_basin_volumes_Å3": {"Ba": 29.4, "Al": 14.9, "Ge": 33.1}}, "structure": {"cell": {"a": 8.699, "b": 10.393, "c": 18.571, "beta": 103.52}, "sites": [["Ba", "4g", 0, 0.2095, 0], ["Ba", "4h", 0, 0.2513, 0.5], ["Ba", "4i", 0.2613, 0, 0.8562], ["Ba", "8j", 0.153, 0.2224, 0.2891], ["Al", "4i", 0.2755, 0, 0.5718], ["Al", "4i", 0.4228, 0, 0.2329], ["Ge", "4i", 0.0849, 0, 0.6523], ["Ge", "4i", 0.1404, 0, 0.144], ["Ge", "4i", 0.2048, 0, 0.4335], ["Ge", "4i", 0.319, 0, 0.0474], ["Ge", "4i", 0.4401, 0, 0.3676], ["Ge", "8j", 0.1482, 0.3142, 0.8578]], "relaxed_in": "r²SCAN", "starting_structure": "a calculated one from the Materials Project"}, "ground_state": {"method": "r²SCAN", "program": "our DFT code", "energy_above_hull_meV_per_atom": 3, "magnetic_order": "none"}, "run_times": {"this_property": ["Our DFT code, r²SCAN single point with Bader charges (28 atoms, 120 k-points): 29 s on 16 vCPUs (AMD EPYC)."]}}